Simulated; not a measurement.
{"formula": "CdAu2Br8", "space_group": "C2/c", "property": "electric field gradients and quadrupole couplings", "method": {"name": "r²SCAN+rVV10", "program": "dft", "known_error": "These runs use's own PAW data, which differ from the ground state's."}, "notes": ["The gradients are for atoms at rest. Vzz is the tensor's principal value of largest size. A coupling is the size of eQVzz/h, for the isotope's tabulated quadrupole moment Q (Stone, IAEA, INDC(NDS)-0833, 2021). A site's number counts its element's sites in the structure's order.", "Spin–orbit coupling is left out, which can move the gradients at and beside Au. In our tests it moved some heavy elements' by next to nothing, and Bi's in Bi₂Se₃ by over half.", "The remaining notes are on the crystal's structure and ground state.", "In our tests on compounds of Rh, Ir, Pd, Pt or Au with oxygen or a halogen, the gap in r²SCAN+rVV10 was typically 30 to 50% narrower than HSE06's, which may itself be too wide."], "values": {"sites": {"Cd": {"Vzz_1e21_V_per_m2": 0.91, "asymmetry": 0.3}, "Au": {"Vzz_1e21_V_per_m2": 2.12, "asymmetry": 0.56, "Vzz_axis": "towards a neighbouring Br", "isotope": "197Au", "quadrupole_coupling_size_MHz": 28.1, "highest_NQR_line_MHz": 14.8}, "Br1": {"Vzz_1e21_V_per_m2": 54.1, "asymmetry": 0.48, "isotope": "79Br", "quadrupole_coupling_size_MHz": 404, "highest_NQR_line_MHz": 210}, "Br2": {"Vzz_1e21_V_per_m2": 53.0, "asymmetry": 0.57, "isotope": "79Br", "quadrupole_coupling_size_MHz": 395, "highest_NQR_line_MHz": 208}, "Br3": {"Vzz_1e21_V_per_m2": 46.8, "asymmetry": 0.47, "isotope": "79Br", "quadrupole_coupling_size_MHz": 349, "highest_NQR_line_MHz": 181}, "Br4": {"Vzz_1e21_V_per_m2": 67.4, "asymmetry": 0.01, "isotope": "79Br", "quadrupole_coupling_size_MHz": 503, "highest_NQR_line_MHz": 252}}}, "structure": {"cell": {"a": 17.888, "b": 7.794, "c": 12.867, "beta": 131.47}, "sites": [["Cd", "4e", 0, 0.2642, 0.25], ["Au", "8f", 0.2437, 0.4044, 0.3602], ["Br", "8f", 0.0894, 0.2976, 0.1391], ["Br", "8f", 0.1033, 0.0184, 0.9203], ["Br", "8f", 0.15, 0.4955, 0.4305], ["Br", "8f", 0.1613, 0.1996, 0.7005]], "relaxed_in": "r²SCAN+rVV10", "starting_structure": "a guess, made by putting other elements into another crystal's structure, and relaxing or resizing it with learned potentials"}, "ground_state": {"method": "r²SCAN+rVV10", "program": "dft", "energy_above_hull_meV_per_atom": 0, "magnetic_order": "none"}, "notes_on_the_results": {"notes": ["By Löwdin's projections in the DFT code, Au's d orbitals hold 9.36 electrons, and dxy + dx²−y² − (dxz + dyz)/2 − dz² is +0.24, with z along the axis of Vzz. These counts move charge from anions to cations, so they compare only between sites with like neighbours, and to about 0.03 electron. A positive imbalance makes Vzz more positive, but uneven p orbitals, which aren't counted, often outweigh it.", "The gradient at Au is less sure than the known error says. Those of linear gold(I) were 11 to 38% too small, and those of square-planar gold(III) up to 1.9 mm/s off, most of all where the measured one is near zero."]}, "run_times": {"this_property": ["r²SCAN+rVV10 single point with electric field gradients (22 atoms, 60 k-points): 38 s on 4 vCPUs (Intel Xeon).", "r²SCAN+rVV10 single point (22 atoms, 60 k-points): 42 s on 16 vCPUs (Intel Xeon).", "Together these used 14 vCPU-minutes."]}}